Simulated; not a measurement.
{"formula": "K3NaRh2O6", "space_group": "C2/m", "property": "plasma frequency and Fermi velocity", "method": {"name": "r²SCAN", "program": "The DFT code and BoltzTraP2 26.3.1", "known_error": "In our tests on 28 metals, its plasma frequencies missed the measured ones by 13% in the median and were mostly too high, most of all in the magnets Fe and FeSn, at 1.7 and 2.6 times the measured."}, "notes": ["BoltzTraP2 interpolated the bands from 12607 irreducible k-points. The sums over the Fermi surface are at 300 K, without spin–orbit coupling. The plasma frequency is Drude's, unscreened. All electrons are taken to have one mean free path λ, which isn't calculated. Correlations that make electrons heavier are left out.", "These are the figures of the magnetic order that is given, and can change much with that order.", "The remaining notes are on the crystal's structure and ground state.", "Without a U, r²SCAN can turn an insulating oxide or halide with moments into a metal.", "r²SCAN can give a metal moments that are too large, or that the real one lacks, and can choose the wrong order."], "caution": "Some of these results are doubtful; see the notes after them.", "values": {"plasma_frequency_eV": 0.43, "rms_fermi_velocity_1e5_m_per_s": 1.81, "resistivity_times_mean_free_path_1e-16_ohm_m2": 541, "lowest_plasma_frequency_eV": 0.01, "highest_plasma_frequency_eV": 0.53, "resistivity_times_mean_free_path_along_best_axis_1e-16_ohm_m2": 352, "resistivity_times_mean_free_path_along_worst_axis_1e-16_ohm_m2": null}, "structure": {"cell": {"a": 5.533, "b": 9.581, "c": 6.18, "beta": 107.49}, "sites": [["K", "2a", 0, 0, 0], ["K", "4g", 0, 0.3418, 0], ["Na", "2d", 0, 0.5, 0.5], ["Rh", "4h", 0, 0.1669, 0.5], ["O", "4i", 0.1888, 0, 0.6763], ["O", "8j", 0.2464, 0.3139, 0.6794]], "relaxed_in": "r²SCAN", "starting_structure": "a calculated one from the Open Quantum Materials Database"}, "ground_state": {"method": "r²SCAN", "program": "dft", "energy_above_hull_meV_per_atom": 3, "magnetic_order": "antiferromagnetic", "kind_of_order_is_decided_in_this_method": false}, "notes_on_the_results": {"notes": ["The plasma frequency is 0.53 eV along b, 0.52 along a and 0.01 normal to the ab plane, with a root mean square of 0.43. On their own k-mesh, these sums have 0.028 states per eV and atom at the Fermi level.", "The resistivity times λ is 352 × 10⁻¹⁶ Ω m² along b, 370 along a and over 100000 normal to the ab plane, with a harmonic mean of 541. A product of over 999 isn't given as a value, since it is only rough, and the k-mesh's noise can make it far too low.", "These figures aren't quite converged: between the two densest k-meshes that were used, the lowest, the middle and the highest plasma frequency differ by 0.00, 0.02 and 0.02 eV, and their root mean square by 3%.", "A plasma frequency under 0.2 eV may be mostly the k-mesh's noise.", "In this method it has few carriers, whose number rests on a slight overlap of the bands, so these figures are only rough.", "The remaining notes are on the crystal's structure and ground state.", "The magnetic order is undecided, since the lowest states are too close to rank with confidence.", "The ground state leaves out spin–orbit coupling, which is strong on Rh, and can change or remove the moments, and with them the order and any gap."]}, "run_times": {"this_property": ["r²SCAN single point with band energies, 41 runs (24 atoms, 324 k-points, spin-polarised): from 61 s (bands at 76 k-points) to 3.4 min (bands at 505 k-points) on 16 vCPUs, summing to 84 min.", "BoltzTraP2, band interpolation and Boltzmann transport, 4 runs (24 atoms, 12 bands): from 4 s (76 irreducible k-points) to 19 s (1,514 irreducible k-points) on 4 vCPUs (AMD EPYC), summing to 36 s.", "BoltzTraP2, band interpolation and Boltzmann transport, 2 runs (24 atoms, 12 bands): 56 s (4,472 irreducible k-points) and 7.8 min (12,607 irreducible k-points) on 32 vCPUs.", "Together these used 27 vCPU-hours."]}}